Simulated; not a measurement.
{"formula": "ScPd2Ga", "space_group": "P6_3/mmc", "property": "optical response and colour of a metal", "method": {"name": "r²SCAN", "program": "dft", "known_error": "In our tests on 21 metals, its reflectance near 633 nm missed the measured one by 4 percentage points in the median, but by 19 to 28 in copper, TiN and AuAl₂, and in an earlier test by 38 in VN."}, "notes": ["The spectrum is that of independent particles, without local fields or spin–orbit coupling. The free electrons' damping isn't calculated, but taken as 0.1 eV. The transitions between bands are smeared by 0.1 eV, and their lifetimes, which would smooth peaks and dips, are left out.", "A reflectance is a flat surface's at normal incidence, and the colour is that of its mirror reflection in daylight. They and ε are means over polarisations. The film is free-standing and has that mean ε, and the sunlight is AM1.5G. The sphere is far smaller than the wavelength, and a value for a range is a mean over photon energy. The dip is the lowest clear local minimum from 390 to 750 nm, and its place is only rough.", "The lowest plasmon is taken as the first energy at which ε₁ rises through zero with an ε₂ under 2, or under 5 if that zero is sharp. The strongest peak of energy loss can lie far higher. Over 8 eV ε₁ often grazes zero, so the plasmon can be many eV wide, and another zero could have counted. Its energy hasn't been tested against measurement."], "values": {"unscreened_plasma_energy_of_free_electrons_eV": 5.09, "least_unscreened_plasma_energy_over_polarisations_eV": 3.98, "polarisation_of_plasmon_and_onset": "across c", "lowest_plasmon_eV": 12.4, "interband_onset_eV": null, "reflectance_percent": {"450 nm": 47, "550 nm": 35, "633 nm": 45, "650 nm": 49}, "permittivity_at_633_nm": {"ε1": -1.0, "ε2": 7.8}, "dip_in_reflectance": {"wavelength_nm": 560, "reflectance_percent": 34}, "interband_ε2": {"0.5 eV": 82, "0.75 eV": 32, "1 eV": 20, "1.25 eV": 17, "1.5 eV": 11, "2 eV": 7.3, "3 eV": 12, "5 eV": 6.5}, "plasmonic_quality_−ε1/ε2_at_633_nm": 0.13, "colour_CIELAB": {"L*": 68, "a*": 7, "b*": -10, "C*": 12}, "sunlight_absorbed_by_an_opaque_piece_percent": 41, "daylight_through_a_10_nm_film_percent": 43, "width_of_hyperbolic_range_eV": 0.0, "absorption_of_a_small_sphere_in_water_um2_per_um3": {"400 to 700 nm": 19, "700 to 1350 nm": 6.5}, "mean_interband_ε2_from_800_to_2500_nm": 27}, "structure": {"cell": {"a": 4.278, "c": 8.559}, "sites": [["Sc", "2c", "1/3", "2/3", 0.25], ["Pd", "4f", "1/3", "2/3", 0.5851], ["Ga", "2a", 0, 0, 0]], "relaxed_in": "r²SCAN", "starting_structure": "a calculated one from the Alexandria database"}, "ground_state": {"method": "r²SCAN", "program": "dft", "energy_above_hull_meV_per_atom": 18, "magnetic_order": "none"}, "notes_on_the_results": {"notes": ["The free electrons' plasma energy is 5.09 eV (5.6 across c and 4.0 along c). The plasmon is given for light polarised across c, where the crystal conducts best. That polarisation's ε₁ first rises through zero at 2.13 eV, but with an ε₂ of 7.0 that is too damped to count as a plasmon. The lowest zero that is sharp, or has little loss, is the plasmon at 12.40 eV.", "Up to 8 eV, the mean ε₂ of the transitions between bands has a local peak of 16 at 2.6 eV. For light polarised across c, the ε₂ of the transitions between bands is already over 1 at 0.3 eV, the lowest energy that is looked at, so no onset is given. A clear window, in which it stays under 1 just above the plasmon, is looked for only where the plasmon lies under 5 eV.", "At 633 nm, by axis, ε is −3.5 + 7.0i across c and 3.9 + 9.3i along c. Depending on the polarisation, it reflects 50% across c and 35% along c, a contrast of 15 points.", "Between 0.5 and 5 eV, a small sphere of it in water absorbs with its most prominent peak at 1.98 eV, where its cross-section for each volume is 25 μm² per μm³ and ε is −3.0 + 7.0i for the polarisation that absorbs most. By 5 eV that cross-section has risen further, to 80. The sphere's plasmon needs ε₁ near −3.5 and a small ε₂.", "From 1.53 eV to 2.13 eV, ε₁ is negative for one polarisation and positive for another, and that is the widest of several such stretches. But to count as hyperbolic it has to be larger in size than ε₂ in both, and no such range is 0.05 eV wide. Within that stretch it comes nearest at 1.97 eV, where ε is −3.2 + 7.0i across c and 4.0 + 9.2i along c.", "The remaining notes are on the crystal's structure and ground state.", "The crystal lies 18 meV per atom above another structure of this formula, a measured one (COD 1523491) in space group Fm-3m."]}, "run_times": {"this_property": ["r²SCAN single point with independent-particle optics (8 atoms, 500 k-points, 133 bands, k·p interpolation between the k-points): 83 s on 4 vCPUs (AMD EPYC)."]}}